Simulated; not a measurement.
{"material": "amorphous Si₄₄B₃₀C₁₈H₈ at 2.402 g/cm³", "family": "covalent amorphous films", "design": {"base": "Si", "second": "H", "second_percent": 8, "third": "C", "third_percent": 18, "fourth": "B", "fourth_percent": 30, "packing": 100}, "nominal_atomic_percent": {"B": 30.0, "C": 18.0, "H": 8.0, "Si": 44.0}, "method": "One cell of this glass, which learned potentials quenched from the melt and DFT then relaxed. One cell's values scatter about the glass's. Springs hindered gas molecules from forming while it was hot, and where there is Si they also hinder any O from bonding to C or H. The density is an input. So fast a quench leaves far more dangling bonds than a real film has, and the composition may really crystallise or unmix. VASP then calculated the cells in r²SCAN+rVV10 at one k-point, without spin. A cell counts as relaxed if no force is over 0.15 eV/Å. A learned potential proposes how the ions follow a strain or a field, and directions in which it slides are pinned. That can leave one cell's modulus a fifth too high. The moduli are Voigt's averages, an upper bound. Neighbours are counted within 0.4 Å of the sum of their covalent radii but not across four-membered rings, and their means are over the atoms other than hydrogen. The mean bond length averages each kind of bond's median, and leaves out bonds to hydrogen. The formation energy is from the elements' crystals and molecules, whose runs had their own cutoff and k-meshes, with no correction. The electrons' responses are plain r²SCAN's. The spectrum is of independent electrons on a finer mesh, with the empty bands raised by HSE06's shift. The index is at 633 nm, from ε∞ in a finite field, with that spectrum's dispersion. A defect's absorption can pull a cell's index below √ε∞.", "check_against_measurements": {"summary": "Against measurements on deposited films, at their measured densities, this method's mean error, and its root-mean-square error in a change, were: Young's modulus 15% high and 31% (9 cases, and 4 with no value); index 31% high and 76% (10 cases, and 7 with no value); dielectric constant κ 4% low and 23% (13 cases, and 1 with no value). Over amorphous materials of all sorts, they were 1% high and 2% for 50 bond lengths, and 1% high and 13% for 53 coordination numbers. The index did no better than predicting no change. No formation energy or thermal conductivity was compared.", "properties": {"Young's modulus": {"bar": "missed, with an error in a change of 31%, against a bar of 22% and 143% for predicting no change", "least_change_taken_as_resolved": "37%"}, "dielectric constant κ": {"bar": "missed, with an error in a change of 23%, against a bar of 15% and 40% for predicting no change", "least_change_taken_as_resolved": "27%"}, "mean bond length": {"bar": "missed, with an error in a change of 2.7% among films, against a bar of 2% and 22% for predicting no change", "least_change_taken_as_resolved": "4%"}, "mean coordination number": {"bar": "missed, with an error in a change of 13% (15% among films), against a bar of 10% and 69% for predicting no change", "least_change_taken_as_resolved": "17%"}}, "failed": {"refractive index": "an error in a change of 76%, against a bar of 3.5% and 18% for predicting no change"}}, "atoms_in_the_cell": {"B": 31, "C": 19, "H": 9, "Si": 46}, "density_g_per_cm3": 2.402, "youngs_modulus_gpa": 154.535, "mean_coordination": 4.26, "mean_bond_length_angstrom": 1.988, "formation_energy_ev_per_atom": 0.303, "pressure_gpa": -1.662, "bulk_modulus_gpa": 107.504, "shear_modulus_gpa": 61.303, "hse06_gap_between_levels_at_gamma_ev": 0.653, "failures": ["It gave no response to a field. Its ε∞ was very uneven or far too large, as a level in the gap can make it, and is left out."], "structure_from_the_learned_potential": {"cubic_cell_side_angstrom": 10.883, "positions_angstrom": {"B": [[10.793, 1.615, 5.419], [1.688, 1.306, 5.078], [10.207, 5.998, 5.024], [0.766, 3.91, 3.758], [1.053, 2.087, 6.587], [4.637, 4.262, 7.602], [0.1, 7.79, 1.094], [8.909, 0.893, 10.55], [2.242, 2.959, 4.185], [2.704, 5.512, 1.318], [4.769, 8.758, 4.837], [8.263, 8.002, 8.963], [7.128, 3.602, 5.69], [0.303, 9.403, 7.834], [10.782, 4.44, 5.205], [2.502, 2.656, 5.896], [3.623, 3.359, 3.307], [3.198, 5.84, 10.513], [1.09, 5.654, 5.75], [4.985, 8.232, 9.323], [2.802, 6.593, 2.7], [3.797, 2.933, 7.037], [2.593, 4.411, 9.575], [6.921, 7.16, 0.244], [10.491, 3.176, 6.302], [1.569, 4.081, 5.383], [3.525, 3.38, 8.648], [4.213, 1.627, 6.042], [2.023, 6.074, 9.197], [3.119, 3.9, 1.783], [5.042, 2.449, 3.563]], "C": [[7.94, 8.806, 7.609], [5.395, 9.707, 5.882], [3.365, 0.754, 1.928], [9.994, 9.36, 4.822], [5.972, 2.453, 2.282], [7.814, 8.413, 10.422], [8.703, 1.52, 1.11], [4.569, 9.291, 3.378], [5.488, 9.694, 9.073], [2.314, 10.702, 4.836], [7.81, 0.542, 9.499], [10.825, 8.025, 7.386], [5.013, 7.463, 7.944], [4.998, 1.321, 4.644], [8.027, 0.619, 6.251], [7.361, 10.674, 3.477], [10.265, 10.648, 7.721], [6.089, 10.482, 1.048], [8.787, 6.453, 5.618]], "H": [[8.815, 6.94, 8.868], [4.342, 7.675, 5.156], [8.85, 2.886, 4.023], [10.025, 0.501, 10.325], [1.005, 4.744, 2.94], [6.611, 3.616, 4.605], [10.478, 6.597, 3.976], [10.878, 7.202, 2.148], [1.193, 0.932, 9.474]], "Si": [[9.82, 0.004, 5.868], [1.593, 0.856, 1.222], [3.148, 7.545, 8.246], [8.923, 3.447, 1.232], [7.958, 4.092, 8.818], [10.176, 0.699, 2.026], [6.519, 0.198, 5.12], [4.756, 4.676, 9.619], [6.724, 2.045, 9.067], [8.424, 10.635, 7.906], [4.723, 7.282, 0.158], [1.052, 9.289, 4.281], [3.561, 8.346, 2.065], [7.057, 0.977, 1.979], [7.358, 7.366, 2.275], [4.3, 5.217, 2.765], [5.87, 2.769, 6.996], [10.153, 3.305, 8.4], [9.291, 8.111, 6.317], [6.266, 9.42, 2.612], [10.582, 4.286, 10.59], [1.789, 3.416, 0.357], [8.632, 2.364, 5.937], [4.547, 2.1, 9.885], [6.868, 5.174, 10.646], [5.569, 5.884, 7.334], [9.062, 9.888, 3.235], [6.824, 10.008, 10.307], [4.208, 10.401, 0.811], [3.559, 10.584, 6.337], [1.279, 9.296, 1.788], [1.751, 6.992, 4.378], [9.597, 4.091, 3.443], [0.362, 1.244, 8.277], [3.754, 0.109, 3.647], [4.284, 2.316, 1.38], [9.078, 8.353, 1.019], [6.59, 4.217, 1.952], [6.035, 8.958, 7.437], [3.963, 10.717, 9.452], [8.063, 5.831, 3.909], [2.331, 9.678, 8.168], [7.676, 5.278, 6.63], [1.023, 6.578, 7.472], [0.447, 1.976, 3.518], [0.931, 6.325, 0.007]]}}, "structure_relaxed_by_dft": {"cubic_cell_side_angstrom": 10.883, "positions_angstrom": {"B": [[10.735, 1.681, 5.477], [1.692, 1.322, 5.043], [10.247, 6.048, 5.034], [0.719, 3.938, 3.77], [1.067, 2.148, 6.601], [4.612, 4.257, 7.574], [0.112, 7.807, 1.097], [8.914, 0.853, 10.528], [2.184, 2.935, 4.109], [2.71, 5.557, 1.366], [4.82, 8.741, 4.84], [8.272, 7.999, 8.962], [7.125, 3.577, 5.661], [0.3, 9.419, 7.9], [10.781, 4.483, 5.23], [2.514, 2.67, 5.828], [3.628, 3.338, 3.282], [3.136, 5.79, 10.515], [1.102, 5.699, 5.799], [5.073, 8.217, 9.358], [2.837, 6.595, 2.745], [3.77, 2.888, 7.03], [2.495, 4.364, 9.558], [6.878, 7.162, 0.188], [10.502, 3.248, 6.357], [1.527, 4.068, 5.39], [3.44, 3.379, 8.578], [4.232, 1.598, 6.03], [1.94, 6.009, 9.206], [3.035, 3.907, 1.746], [5.058, 2.433, 3.556]], "C": [[7.947, 8.813, 7.618], [5.435, 9.693, 5.879], [3.346, 0.733, 1.94], [10.04, 9.403, 4.797], [5.981, 2.445, 2.269], [7.822, 8.414, 10.429], [8.741, 1.565, 1.056], [4.605, 9.295, 3.392], [5.503, 9.698, 9.08], [2.329, 10.713, 4.845], [7.809, 0.565, 9.48], [10.818, 8.041, 7.438], [5.051, 7.422, 7.99], [5.021, 1.309, 4.634], [8.03, 0.617, 6.247], [7.421, 10.692, 3.456], [10.277, 10.657, 7.726], [6.087, 10.493, 1.042], [8.808, 6.49, 5.632]], "H": [[8.8, 6.919, 8.861], [4.43, 7.63, 5.152], [8.817, 2.975, 3.983], [9.957, 0.258, 10.369], [0.926, 4.763, 2.923], [6.628, 3.646, 4.563], [10.5, 6.624, 3.948], [0.013, 7.185, 2.146], [1.19, 0.895, 9.466]], "Si": [[9.834, 0.025, 5.873], [1.615, 0.712, 1.102], [3.23, 7.504, 8.583], [8.924, 3.477, 1.205], [7.94, 4.074, 8.818], [10.257, 0.802, 1.996], [6.543, 0.199, 5.102], [4.657, 4.56, 9.624], [6.717, 2.047, 9.024], [8.422, 10.64, 7.895], [4.632, 7.318, 0.198], [1.088, 9.322, 4.258], [3.576, 8.35, 2.095], [7.088, 0.983, 1.958], [7.302, 7.373, 2.232], [4.321, 5.173, 2.791], [5.841, 2.765, 6.958], [10.146, 3.348, 8.433], [9.308, 8.144, 6.332], [6.301, 9.446, 2.61], [10.681, 4.262, 10.609], [1.774, 3.181, 0.311], [8.663, 2.357, 5.873], [4.557, 2.086, 9.863], [6.776, 5.177, 10.562], [5.519, 5.875, 7.226], [9.152, 9.968, 3.174], [6.838, 10.021, 10.301], [4.205, 10.392, 0.827], [3.56, 10.557, 6.347], [1.339, 9.258, 1.736], [1.745, 6.998, 4.397], [9.578, 4.188, 3.414], [0.358, 1.267, 8.282], [3.776, 0.105, 3.652], [4.268, 2.282, 1.421], [9.076, 8.379, 1.073], [6.551, 4.207, 1.859], [6.044, 8.956, 7.449], [3.947, 10.687, 9.473], [8.15, 5.993, 3.893], [2.336, 9.633, 8.183], [7.67, 5.271, 6.614], [0.939, 6.565, 7.545], [0.354, 2.018, 3.607], [0.922, 6.346, 0.046]]}}, "run_times": ["melt and quenches on learned NEPs in LAMMPS, and an anneal on PET-MAD-S 1.6, 6 runs (105 to 106 atoms): 3,027 to 5,279 s each on 4 vCPUs (AMD EPYC, Intel Xeon).", "r²SCAN+rVV10 relaxation in VASP, 6 runs (105 to 106 atoms): 534 to 1,345 s each on 16 vCPUs (AMD EPYC).", "r²SCAN response to a field in VASP, 4 runs (105 to 106 atoms): 1,145 to 2,330 s each on 16 vCPUs (AMD EPYC, Intel Xeon).", "r²SCAN+rVV10 force constants in VASP, 4 runs (105 to 106 atoms): 357 to 718 s each on 16 vCPUs (AMD EPYC).", "r²SCAN+rVV10 elastic constants in VASP, 6 runs (105 to 106 atoms): 835 to 1,280 s each on 16 vCPUs (AMD EPYC, Intel Xeon).", "HSE06 levels in VASP, 4 runs (105 to 106 atoms): 69 to 87 s each on 16 vCPUs (AMD EPYC, Intel Xeon).", "r²SCAN optical spectrum in VASP, 4 runs (105 to 106 atoms): 278 to 490 s each on 16 vCPUs (AMD EPYC)."]}